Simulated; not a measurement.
{"formula": "Pb2YAlS5", "space_group": "Cmc2_1", "property": "electric field gradients and quadrupole couplings", "method": {"name": "r²SCAN", "program": "dft", "known_error": "In our tests on 74 crystals, 83 quadrupole couplings of various elements lay typically 10% from the measured ones, and within 25% four times in five, though small ones can be far off."}, "notes": ["The gradients are for atoms at rest. Vzz is the tensor's principal value of largest size. A coupling is the size of eQVzz/h, for the isotope's tabulated quadrupole moment Q (Stone, IAEA, INDC(NDS)-0833, 2021). A site's number counts its element's sites in the structure's order.", "Spin–orbit coupling is left out, which can move the gradients at and beside Pb. In our tests it moved some heavy elements' by next to nothing, and Bi's in Bi₂Se₃ by over half.", "We haven't compared a gradient at Pb1 and Pb2 with measurement, so the known error doesn't cover it.", "The remaining notes are on the crystal's structure and ground state.", "The gap in r²SCAN is typically 20 to 30% too narrow, by our tests.", "With spin–orbit coupling a gap in r²SCAN is usually too narrow, so it needn't be nearer the real one than the gap without."], "values": {"sites": {"Pb1": {"Vzz_1e21_V_per_m2": 25.7, "asymmetry": 0.01}, "Pb2": {"Vzz_1e21_V_per_m2": 14.2, "asymmetry": 0.78}, "Y": {"Vzz_1e21_V_per_m2": 2.37, "asymmetry": 0.04}, "Al": {"Vzz_1e21_V_per_m2": -1.63, "asymmetry": 0.38, "Vzz_axis": "at 15° to its shortest bond (to S)", "isotope": "27Al", "quadrupole_coupling_size_MHz": 5.77, "highest_NQR_line_MHz": 1.68}, "S1": {"Vzz_1e21_V_per_m2": 7.47, "asymmetry": 0.32, "isotope": "33S", "quadrupole_coupling_size_MHz": 12.5, "highest_NQR_line_MHz": 6.37}, "S2": {"Vzz_1e21_V_per_m2": 4.04, "asymmetry": 0.3, "isotope": "33S", "quadrupole_coupling_size_MHz": 6.78, "highest_NQR_line_MHz": 3.44}, "S3": {"Vzz_1e21_V_per_m2": 4.1, "asymmetry": 0.57, "isotope": "33S", "quadrupole_coupling_size_MHz": 6.87, "highest_NQR_line_MHz": 3.61}, "S4": {"Vzz_1e21_V_per_m2": -7.26, "asymmetry": 0.23, "isotope": "33S", "quadrupole_coupling_size_MHz": 12.2, "highest_NQR_line_MHz": 6.15}, "S5": {"Vzz_1e21_V_per_m2": 1.67, "asymmetry": 0.37, "isotope": "33S", "quadrupole_coupling_size_MHz": 2.81, "highest_NQR_line_MHz": 1.44}}}, "structure": {"cell": {"a": 3.904, "b": 17.616, "c": 12.782}, "sites": [["Pb", "4a", 0, 0.122, 0], ["Pb", "4a", 0, 0.13, 0.343], ["Y", "4a", 0, 0.1991, 0.7035], ["Al", "4a", 0, 0.4465, 0.0984], ["S", "4a", 0, 0.0376, 0.6955], ["S", "4a", 0, 0.2944, 0.3504], ["S", "4a", 0, 0.3214, 0.0556], ["S", "4a", 0, 0.3511, 0.6898], ["S", "4a", 0, 0.4889, 0.4502]], "relaxed_in": "r²SCAN", "starting_structure": "a calculated one from the Alexandria database"}, "ground_state": {"method": "r²SCAN", "program": "dft", "energy_above_hull_meV_per_atom": 13, "magnetic_order": "none"}, "notes_on_the_results": {"notes": ["By Löwdin's projections, Al's p orbital along the axis of Vzz holds 0.57 electrons, and the two across it 0.53 each on average. These counts move charge from anions to cations, so they compare only between sites with like neighbours, and to about 0.03 electron. In our tests an imbalance of under 0.2 electron followed the gradient poorly."]}, "run_times": {"this_property": ["r²SCAN single point with electric field gradients (18 atoms, 120 k-points): 53 s on 4 vCPUs (Intel Xeon).", "r²SCAN single point (18 atoms, 120 k-points): 88 s on 4 vCPUs (Intel Xeon).", "Together these used 9.4 vCPU-minutes."]}}